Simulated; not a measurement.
{"material": "amorphous Cu₇₀Zr₁₈Si₁₂", "family": "amorphous metals", "design": {"base": "Cu", "second": "Si", "second_percent": 12, "third": "Zr", "third_percent": 18, "fourth": null, "fourth_percent": 0}, "nominal_atomic_percent": {"Cu": 70.0, "Si": 12.0, "Zr": 18.0}, "method": "One cell of this glass, which learned potentials quenched from the melt and DFT then relaxed. One cell's values scatter about the glass's. So fast a quench leaves more disorder than a real glass has, and the composition may really crystallise or unmix. VASP then calculated the cells in r²SCAN at one k-point, without spin. A cell counts as relaxed if no force is over 0.15 eV/Å. For the moduli, our DFT code relaxed the atoms of this cell further, to a tolerance of 0.01 eV/Å, in r²SCAN at one k-point, at VASP's volume and with spin treated as in VASP. No atom moved by more than 0.04 Å. Our DFT code then relaxed the atoms again under each of six strains, at ±1%. A cell gives no moduli if an atom then moves by over 0.15 Å. One k-point is coarse for a metal, so a finer mesh could move the moduli either way. The moduli are Voigt's averages, an upper bound. Neighbours are counted within the mean of their solid-angle shells, and their means are over the atoms. The mean bond length averages each kind of bond's median. The formation energy is from the elements' crystals and molecules, whose runs had their own cutoff and k-meshes, with no correction.", "check_against_measurements": {"summary": "Against measurements on amorphous metals, this method's mean error, and its root-mean-square error in a change, were: density 3% high and 9% (31 cases); Young's modulus 9% low and 17% (58 cases, and 2 with no value). Over amorphous materials of all sorts, they were 1% high and 2% for 50 bond lengths, and 1% high and 13% for 53 coordination numbers. No formation energy or thermal conductivity was compared. Magnetisations were compared almost only for alloys rich in Fe, Co and Ni. The spins start parallel, so a dilute alloy can keep a moment here and really be no ferromagnet, as Co₄₅Y₅₅ did, with 0.12 T. Moduli for which DFT relaxed the atoms under strain, as here, weren't compared with measurements. In those that were, a learned potential proposed how the atoms shift, which relaxes them less fully, and so gives stiffer values. So this record's method is probably further below measured moduli, on average, than that comparison shows.", "properties": {"density": {"bar": "missed, with an error in a change of 9%, against a bar of 5.5% and 80% for predicting no change", "least_change_taken_as_resolved": "10%"}, "Young's modulus": {"bar": "unchecked", "least_change_taken_as_resolved": "22%"}}}, "known_limit": "The mean bond length averages each kind of bond's median length, by their numbers. So it isn't a true mean, and can't show a tail of long bonds.", "atoms_in_the_cell": {"Cu": 70, "Si": 12, "Zr": 18}, "density_g_per_cm3": 7.726, "youngs_modulus_gpa": 97.423, "mean_coordination": 12.04, "mean_bond_length_angstrom": 2.672, "formation_energy_ev_per_atom": -0.138, "bulk_modulus_gpa": 139.996, "shear_modulus_gpa": 35.196, "failures": [], "structure_from_the_learned_potential": {"cubic_cell_side_angstrom": 11.122, "positions_angstrom": {"Cu": [[7.15, 2.945, 8.72], [6.939, 3.862, 2.034], [2.682, 1.096, 8.195], [0.162, 10.887, 1.208], [1.762, 7.918, 9.392], [6.542, 0.16, 2.046], [3.389, 10.02, 9.658], [1.063, 7.439, 5.496], [7.462, 9.919, 7.354], [5.134, 2.171, 10.017], [7.955, 7.405, 4.045], [0.186, 2.729, 6.922], [7.616, 3.558, 4.76], [8.852, 3.623, 6.972], [5.255, 11.108, 11.085], [1.813, 0.97, 5.673], [2.441, 6.108, 7.114], [6.229, 5.652, 4.207], [0.729, 1.975, 9.301], [1.158, 4.347, 8.351], [7.57, 9.235, 2.584], [8.276, 7.873, 8.554], [4.21, 10.685, 2.345], [10.8, 2.368, 0.515], [2.664, 3.596, 1.842], [9.235, 8.139, 6.088], [9.663, 0.671, 10.407], [5.645, 11.104, 4.374], [9.079, 4.459, 0.903], [10.946, 0.532, 4.081], [5.063, 0.39, 8.426], [8.953, 6.418, 10.487], [3.47, 7.993, 5.871], [10.37, 6.509, 4.363], [7.373, 0.384, 9.259], [4.967, 2.105, 1.443], [6.379, 6.571, 9.715], [5.115, 9.801, 6.568], [4.138, 6.773, 1.989], [0.973, 9.841, 5.307], [2.737, 3.265, 6.329], [4.742, 4.306, 2.832], [2.561, 9.893, 7.314], [4.749, 5.324, 8.312], [3.939, 7.783, 8.254], [2.499, 8.452, 3.641], [2.694, 5.707, 9.543], [0.193, 8.878, 7.364], [0.258, 0.279, 7.324], [2.172, 6.096, 0.801], [4.206, 1.029, 6.19], [6.479, 4.459, 6.757], [4.845, 2.854, 7.658], [0.849, 2.879, 4.398], [5.064, 3.356, 5.172], [0.918, 4.845, 5.766], [8.183, 0.296, 4.027], [9.552, 1.843, 5.527], [0.057, 8.24, 0.5], [0.809, 7.242, 2.539], [1.481, 3.883, 10.841], [9.441, 10.098, 8.586], [9.532, 10.571, 5.975], [0.265, 5.943, 10.298], [9.296, 1.383, 8.027], [8.632, 5.228, 3.191], [8.39, 5.753, 5.782], [1.828, 10.758, 3.006], [7.985, 5.448, 8.318], [4.213, 7.291, 10.664]], "Si": [[3.41, 10.317, 4.827], [6.338, 2.094, 3.476], [5.572, 8.982, 1.098], [7.261, 4.553, 10.513], [3.101, 3.242, 9.201], [8.983, 0.051, 1.724], [0.973, 1.842, 2.346], [9.52, 6.966, 1.731], [7.403, 9.49, 5.082], [10.439, 8.059, 9.436], [4.503, 5.622, 5.917], [10.02, 4.179, 4.901]], "Zr": [[6.405, 7.338, 6.714], [5.9, 9.145, 9.403], [7.51, 1.96, 0.256], [5.237, 8.334, 3.83], [8.51, 9.231, 0.034], [10.538, 6.172, 7.46], [9.79, 3.664, 9.525], [0.245, 4.688, 2.201], [2.64, 8.958, 0.946], [9.319, 2.456, 2.889], [4.548, 4.538, 0.106], [3.428, 1.894, 3.699], [6.957, 1.354, 6.423], [2.677, 1.256, 0.203], [2.712, 5.634, 4.005], [10.203, 9.183, 3.351], [0.768, 10.409, 9.729], [6.826, 6.533, 1.402]]}}, "structure_relaxed_by_dft": {"cubic_cell_side_angstrom": 11.137, "positions_angstrom": {"Cu": [[7.171, 2.963, 8.728], [6.948, 3.879, 1.995], [2.659, 1.148, 8.143], [0.089, 10.964, 1.244], [1.651, 7.912, 8.738], [6.489, 0.2, 2.049], [3.393, 9.919, 9.71], [1.06, 7.479, 5.601], [7.49, 9.899, 7.37], [5.163, 2.109, 9.993], [7.946, 7.4, 4.038], [0.193, 2.787, 7.018], [7.632, 3.593, 4.756], [8.903, 3.616, 6.955], [5.245, 11.113, 11.093], [1.828, 0.997, 5.693], [2.475, 6.077, 7.1], [6.217, 5.658, 4.149], [0.767, 1.97, 9.36], [1.236, 4.411, 8.404], [7.484, 9.295, 2.656], [8.33, 7.89, 8.615], [4.174, 10.62, 2.354], [10.845, 2.443, 0.505], [2.687, 3.573, 1.825], [9.183, 8.109, 6.111], [9.725, 0.705, 10.44], [5.678, 11.094, 4.368], [9.094, 4.475, 0.881], [10.944, 0.51, 4.051], [4.989, 0.307, 8.402], [8.98, 6.409, 10.454], [3.485, 8.009, 5.961], [10.44, 6.491, 4.409], [7.308, 0.41, 9.229], [5.005, 2.111, 1.411], [6.343, 6.486, 9.624], [5.155, 9.794, 6.55], [4.224, 6.65, 2.096], [1.013, 9.891, 5.298], [2.756, 3.299, 6.293], [4.751, 4.258, 2.839], [2.576, 9.962, 7.314], [4.656, 5.263, 8.237], [4.017, 7.7, 8.354], [2.456, 8.44, 3.715], [2.695, 5.895, 9.618], [0.01, 9.017, 7.288], [0.216, 0.353, 7.323], [2.292, 5.985, 0.906], [4.225, 1.02, 6.167], [6.479, 4.466, 6.773], [4.854, 2.807, 7.661], [0.83, 2.879, 4.419], [5.085, 3.368, 5.191], [0.866, 4.843, 5.823], [8.212, 0.305, 4.062], [9.625, 1.841, 5.541], [11.078, 8.511, 0.653], [0.789, 7.248, 2.497], [1.535, 3.925, 10.824], [9.403, 10.172, 8.679], [9.519, 10.58, 6.009], [0.335, 6.099, 10.477], [9.276, 1.41, 8.056], [8.634, 5.253, 3.175], [8.432, 5.759, 5.794], [1.806, 10.741, 2.971], [8.059, 5.427, 8.306], [4.372, 7.28, 10.82]], "Si": [[3.439, 10.353, 4.801], [6.376, 2.109, 3.489], [5.571, 9.03, 1.131], [7.302, 4.549, 10.521], [3.136, 3.224, 9.191], [8.931, 11.136, 1.801], [0.98, 1.85, 2.349], [9.56, 6.948, 1.702], [7.422, 9.494, 5.103], [10.488, 8.129, 9.537], [4.517, 5.694, 5.845], [10.024, 4.18, 4.859]], "Zr": [[6.433, 7.319, 6.789], [5.917, 9.133, 9.442], [7.556, 1.942, 0.231], [5.206, 8.307, 3.877], [8.453, 9.242, 0.058], [10.596, 6.256, 7.565], [9.872, 3.681, 9.52], [0.254, 4.7, 2.162], [2.667, 8.841, 0.958], [9.33, 2.475, 2.859], [4.579, 4.512, 0.008], [3.452, 1.875, 3.666], [6.982, 1.378, 6.405], [2.673, 1.224, 0.225], [2.63, 5.602, 4.036], [10.166, 9.134, 3.445], [0.81, 10.402, 9.7], [6.831, 6.598, 1.364]]}}, "run_times": ["tight r²SCAN relaxation in our DFT code, 6 runs (100 atoms): 24 to 85 s each on 16 vCPUs (AMD EPYC, Intel Xeon).", "r²SCAN relaxations in our DFT code at a strain of each sign, 31 runs (100 atoms): 44 to 271 s each on 16 vCPUs (AMD EPYC, Intel Xeon)."]}